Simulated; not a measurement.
{"formula": "KTlGe2O6", "space_group": "C2/c", "property": "electric field gradients and quadrupole couplings", "method": {"name": "r²SCAN", "program": "dft", "known_error": "In our tests on 74 crystals, 83 quadrupole couplings of various elements lay typically 10% from the measured ones, and within 25% four times in five, though small ones can be far off."}, "notes": ["The gradients are for atoms at rest. Vzz is the tensor's principal value of largest size. A coupling is the size of eQVzz/h, for the isotope's tabulated quadrupole moment Q (Stone, IAEA, INDC(NDS)-0833, 2021). A site's number counts its element's sites in the structure's order.", "Spin–orbit coupling is left out, which can move the gradients at and beside Tl. In our tests it moved some heavy elements' by next to nothing, and Bi's in Bi₂Se₃ by over half.", "We haven't compared a gradient at Tl with measurement, so the known error doesn't cover it.", "The remaining notes are on the crystal's structure and ground state.", "The gap in r²SCAN is typically 20 to 30% too narrow, by our tests."], "caution": "Some of these results are doubtful; see the notes after them.", "values": {"sites": {"K": {"Vzz_1e21_V_per_m2": 1.97, "asymmetry": 0.11, "Vzz_axis": "at 58° to its shortest bond (to O)", "isotope": "39K", "quadrupole_coupling_size_MHz": 2.87, "highest_NQR_line_MHz": 1.44}, "Tl": {"Vzz_1e21_V_per_m2": -8.06, "asymmetry": 0.96}, "Ge": {"Vzz_1e21_V_per_m2": -7.56, "asymmetry": 0.3, "isotope": "73Ge", "quadrupole_coupling_size_MHz": 35.8, "highest_NQR_line_MHz": 5.93}, "O1": {"Vzz_1e21_V_per_m2": 8.79, "asymmetry": 0.97, "isotope": "17O", "quadrupole_coupling_size_MHz": 5.44, "highest_NQR_line_MHz": 1.45}, "O2": {"Vzz_1e21_V_per_m2": 12.5, "asymmetry": 0.47, "isotope": "17O", "quadrupole_coupling_size_MHz": 7.72, "highest_NQR_line_MHz": 2.23}, "O3": {"Vzz_1e21_V_per_m2": 12.4, "asymmetry": 0.43, "isotope": "17O", "quadrupole_coupling_size_MHz": 7.66, "highest_NQR_line_MHz": 2.22}}}, "structure": {"cell": {"a": 10.558, "b": 9.685, "c": 5.648, "beta": 104.58}, "sites": [["K", "4e", 0, 0.1867, 0.25], ["Tl", "4e", 0, 0.6106, 0.25], ["Ge", "8f", 0.2159, 0.087, 0.7832], ["O", "8f", 0.113, 0.4257, 0.1415], ["O", "8f", 0.1507, 0.0177, 0.0188], ["O", "8f", 0.1572, 0.2513, 0.7055]], "relaxed_in": "r²SCAN", "starting_structure": "a calculated one from the Open Quantum Materials Database"}, "ground_state": {"method": "r²SCAN", "program": "dft", "energy_above_hull_meV_per_atom": 22, "magnetic_order": "none"}, "notes_on_the_results": {"notes": ["Where the asymmetry is near 1, Vzz's sign and axis say little."]}, "run_times": {"this_property": ["r²SCAN single point with electric field gradients (20 atoms, 144 k-points): 11 s on 16 vCPUs (Intel Xeon)."]}}